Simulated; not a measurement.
{"formula": "Ni15AlSn4", "space_group": "P4/mmm", "property": "magnetic ground state among collinear orders", "method": {"name": "r²SCAN", "program": "dft", "known_error": "On metals of V to Ni other than oxides and halides in our tests, it told rightly whether a magnet has a net moment or is an antiferromagnet in 82 of 96, made strong magnets' net moments 14% too large on average, and gave moments to 13 of 22 that have no magnetic order. Its competing phases and elements may have used any of our builds. Put on one zero, their energies agreed within 0.13 meV per atom in nine of ten, but about one magnetic run in fifty ended in another state."}, "notes": ["The moments are spins alone, and a site's is that within a sphere whose radius is about 0.4 of its atom's shortest bond.", "A label such as Ni1 counts that element's sites, in the structure's order.", "The values with spin–orbit coupling rest on a further run, with no atom moved and the spins started along c. All the others leave it out.", "Moments that are too large can reverse the polarisation's sign, as they do in iron.", "In our tests r²SCAN made most magnetic metals' net moments too large, a few by over half. A weak moment can be several times too large, and even a large one may not be real."], "caution": "Some of these results are doubtful; see the notes after them.", "values": {"magnetic_order": "ferromagnetic", "kind_of_order_is_decided_in_this_method": false, "net_moment_μB_per_formula_unit": 1.48, "magnetisation_T": 0.07, "site_moments_μB": {"Ni1": 0.49, "Ni2": 0.06, "Ni3": 0.05, "Ni5": 0.27}, "spin_polarisation_at_fermi_level_percent": -50, "with_spin_orbit": {"sizes_of_spin_moments_μB": {"Ni": {"from": 0.01, "to": 0.49}}, "net_spin_moment_μB_per_formula_unit": 1.48}, "without_it_on_the_same_k_points": {"sizes_of_spin_moments_μB": {"Ni": {"from": 0.01, "to": 0.49}}, "net_spin_moment_μB_per_formula_unit": 1.5}, "list_of_orders": [{"order": "parallel spins", "energy_meV_per_magnetic_atom": 0}, {"order": "spins opposed in none of the Ni1–Ni1 pairs at 3.67 Å and all of the Ni5–Ni5 pairs at 14.88 Å", "energy_meV_per_magnetic_atom": 0.1}, {"order": "spins opposed in half of the Ni1–Ni1 pairs at 3.67 Å and none of the Ni5–Ni5 pairs at 14.88 Å (0.2 μB on only 1/5 of the Ni)", "energy_meV_per_magnetic_atom": 16.5}]}, "structure": {"cell": {"a": 3.666, "c": 18.21}, "sites": [["Ni", "1a", 0, 0, 0], ["Ni", "2e", 0, 0.5, 0.5], ["Ni", "2g", 0, 0, 0.1949], ["Ni", "2g", 0, 0, 0.3981], ["Ni", "4i", 0, 0.5, 0.0915], ["Ni", "4i", 0, 0.5, 0.2962], ["Al", "1c", 0.5, 0.5, 0], ["Sn", "2h", 0.5, 0.5, 0.194], ["Sn", "2h", 0.5, 0.5, 0.3981]], "relaxed_in": "r²SCAN", "starting_structure": "a calculated one from the Alexandria database"}, "ground_state": {"method": "r²SCAN", "program": "dft", "energy_above_hull_meV_per_atom": 10}, "notes_on_the_results": {"notes": ["By their coarse meshes of k-points, the list's energies can be several meV off.", "The polarisation is averaged over about 0.1 eV, and is negative since it favours the minority spin.", "The magnetic order is undecided, since the lowest states are too close to rank with confidence. One of them has opposed spins and no net moment, and the values are for another. DFT often gives a metal weak moments that the real one lacks, so this one's may not be real.", "This is the lowest state found from 15 collinear starts. The list's distances and energies, per magnetic atom, are from rougher runs with fewer k-points, on the structure relaxed from parallel spins. With the full k-points, and relaxed only where that promised a gain, the best other state lies 0.1 meV per magnetic atom higher. The list leaves out the state without moments, which lies at +17.5. The atoms that count as magnetic here are 1/3 of the Ni."]}}